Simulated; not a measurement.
{"formula": "Ba(OH)Br", "space_group": "Pnma", "property": "point defect", "of": {"defect": "Br on O's site"}, "method": {"name": "r²SCAN supercell at one k-point, searched from several starting structures in PBEsol, relaxed in VASP, given its energies by single points in our DFT code, corrected for its size, and set against HSE06's band edges", "program": "VASP 6.6.1 for the supercells' structures, with our DFT code for their energies, our DFT code for the band edges and the permittivity, and pydefect 0.10.1 for the correction", "known_error": "This sort of defect wasn't checked systematically, but donors' levels deeper than 0.1 eV were 0.4 eV from measured ones on average, and anion vacancies' 0.6 eV; formation energies were 0.5 eV off for Schottky and Frenkel pairs, nearly all in halides, and a like calculation of neutral oxygen vacancies was 0.8 eV off. All those tests but the oxygen vacancies' had VASP's energies for the supercells, and not our DFT code's. The cells weren't relaxed again in our DFT code, which would usually change the energies only slightly."}, "notes": ["Charges from +1 to −1 were calculated, in a supercell of 64 atoms whose images lie 11.6 Å apart. There, at one mean-value k-point, away from Γ, VASP relaxed 13 defect structures with PBEsol, and then, with r²SCAN, the best at each charge that the defect held. A relaxation stops, often at its first step in the second functional, once it is predicted to gain under 4 meV more in the first or 8 meV in the second, and that gain is counted. One that runs out of steps may have up to 50 meV left. The size correction (after Kumagai and Oba) uses a static permittivity of 7.3 to 12.3 by axis.", "The remaining notes are on the crystal's structure and ground state.", "The gap in r²SCAN is typically 20 to 30% too narrow, by our tests."], "caution": "Some of these results are doubtful; see the notes after them.", "values": {"host_band_gap_eV": 5.75, "stable_charges": [1, -1], "transition_levels": [{"charges": "+1/-1", "above_valence_band_eV": 4.05, "below_conduction_band_eV": 1.69}], "formation_energy_with_fermi_level_at_valence_band_top_eV": {"+1": -1.78, "-1": 6.33}, "formation_energy_with_fermi_level_in_mid_gap_eV": null, "growth_for_these_energies": {"favours_the_defect": "most", "chemical_potentials_from_elements_at_0_K_eV": {"Br": -1.34, "O": -1.85}, "in_equilibrium_with": ["H₂ gas at 1000 K and 1 bar", "solid BaBr₂ from the Materials Project"]}, "opposite_growth": {"chemical_potentials_from_elements_at_0_K_eV": {"Br": -1.75, "O": -1.1}, "in_equilibrium_with": ["O₂ gas at 1000 K and 1 bar", "solid Ba(OH)₂ from the Materials Project", "solid Ba₂OBr₂ from the Materials Project"], "adds_to_formation_energy_eV": 1.17}}, "structure": {"cell": {"a": 7.606, "b": 4.391, "c": 10.523}, "sites": [["Ba", "4c", 0.1966, 0.25, 0.0919], ["O", "4c", 0.3612, 0.25, 0.4624], ["H", "4c", 0.2645, 0.25, 0.4032], ["Br", "4c", 0.4654, 0.25, 0.8227]], "relaxed_in": "r²SCAN", "starting_structure": "a calculated one from the Materials Project"}, "ground_state": {"method": "r²SCAN", "program": "our DFT code", "energy_above_hull_meV_per_atom": 0, "magnetic_order": "none"}, "notes_on_the_results": {"notes": ["Aligned by the mean electrostatic potential, HSE06's valence-band top lies 0.63 eV below r²SCAN's, and its conduction-band bottom 0.12 eV above r²SCAN's, whose gap is 5.00 eV with the supercell's settings. Unless it is said below, a deep level stays put while those edges move, so its depth changes by that edge's shift.", "The formation energies and levels are from single points in our DFT code with r²SCAN, at the same k-point, on the structures that VASP relaxed: the perfect cell's and the defect's at charges of +1, 0 and −1, and also as the trapped electron distorts it. The elements' energies are our DFT code's too, as the chemical potentials are. The structures, the spins and the orbitals that decide which states count are VASP's. So are r²SCAN's own gap and band edges above.", "The level (+1/−1) takes more than one electron at once (negative U), and there the charge 0 lies 1.08 eV higher.", "At a charge of +1, it has 4 Ba at 3.11 to 3.28 Å, 2 O at 3.44 to 3.52 Å and 2 Br at 3.57 Å, where O had 1 H at 0.96 Å, 3 Ba at 2.62 Å, 2 O at 3.15 Å and 2 Br at 3.63 Å (of which 1 H is now 4.61 Å away), and lies 0.6 Å off the site, and one H atom has moved 4.2 Å away from the defect's site. At a charge of −1, it has 4 Ba at 3.12 to 3.32 Å, 2 O at 3.51 Å, 2 Br at 3.51 Å and 1 H at 3.72 Å, where O had 1 H at 0.96 Å, 3 Ba at 2.62 Å, 2 O at 3.15 Å and 2 Br at 3.63 Å, and lies 0.7 Å off the site, and one H atom has moved 3.4 Å away from the defect's site.", "At a charge of −1 at least one starting structure didn't settle, or rearranged the whole cell, and is left out.", "With the Fermi level at the valence-band top, the formation energy is 3.36 eV at a charge of 0. By these runs that charge is never stable.", "Br₂, H₂ and O₂ are taken as no richer than at 1000 K and 1 bar, and all else is at 0 K. With the Fermi level less than 1.78 eV above the valence-band top its energy is below zero, so it would form until it had pushed the Fermi level back. The supercell's shape and volume were held, and the strain around this Br reaches its images, so the formation energies may be too high or too low.", "Only the nearest neighbours are listed, so longer bonds may be left out. HSE06 often makes so wide a gap too narrow, by a few tenths of an eV or, in the widest, by over 2 eV, so levels may lie further from one edge or both than is given, and one just inside the true gap may be missed. The edges' error also passes into the formation energies of charged states, and of those with a shallow or localised carrier.", "At one or more charges, the potentials at the distant atoms, on which the correction for the supercell's size is aligned, disagree among themselves. So that correction is unusually uncertain there, and the values that it's likeliest to spoil aren't given."]}, "run_times": {"this_property": ["Our DFT code, r²SCAN single point (16 atoms, 36 k-points): 8 s on 4 vCPUs (AMD EPYC).", "Our DFT code, HSE06 single point (16 atoms, 20 k-points): 41 s on 16 vCPUs (AMD EPYC).", "Our DFT code, r²SCAN single point with band energies (16 atoms, 72 k-points, bands at 4 k-points): 14 s on 4 vCPUs (AMD EPYC).", "Our DFT code, r²SCAN DFPT Γ-point phonons, permittivity and Born charges with their ground state (16 atoms, 36 k-points, further k-points of its own for the field's response): 35 s on 16 vCPUs (AMD EPYC).", "pydefect, finite-size charge corrections, 16 runs: 1 to 4 s each on 4 vCPUs, summing to 34 s.", "Our DFT code, r²SCAN single point, 5 runs (64 atoms, 1 k-point): from 41 s to 1.9 min (spin-polarised) on 4 vCPUs (Intel Xeon), summing to 5.8 min.", "Our DFT code, r²SCAN single point with band energies (16 atoms, 72 k-points, bands at 14 k-points): 35 s on 4 vCPUs (Intel Xeon).", "Its runs, timed or not, include those on the perfect crystal, and any on an element, but not those behind its hull of competing phases."]}}